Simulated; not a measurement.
{"material": "Rh₂Sb on α-Ga₂O₃(0001)", "family": "contacts to zinc oxide and gallium oxide", "design": {"semiconductor": "alpha-Ga2O3", "face": "(0001)", "contact": "Rh2Sb"}, "name": "Rh₂Sb on α-Ga₂O₃(0001)", "semiconductor": "alpha-Ga2O3", "semiconductor_face": "(0001)", "contact": "Rh2Sb", "contact_structure": "relaxed from COD 7222905", "contact_space_group": "Pnma", "spin": "none, so any magnetic order is left out", "terminating_element": null, "segregated_element": null, "method": "Periodic cells of alternating semiconductor and contact, each with two interfaces and its own orientation of the contact, which takes the strain. The learned potential PET-MAD chose each cell's endings and arrangement. Our DFT code then relaxed all but the semiconductor's middle in r²SCAN (PAW, 480 eV). A barrier joins r²SCAN's Fermi level to the bulk's HSE06 band edges through the electrostatic potential in that middle, with spin–orbit coupling in the valence edge. It and the interface energy are means of the cell's two interfaces. The interface energy is against the bulk semiconductor and the strained contact, whose strain energy is the learned potential's, at the chemical potentials given, which are in the middle of any range that is left free, and against the pure element for any added atoms. That with no reservoir has each cell at the potentials that favour it least, of those that the two crystals allow. A relaxation has settled once its forces are under 0.12 eV/Å and the next step promises under 0.03 eV, or once they are under 0.35 eV/Å and two steps have gained under 0.03 eV.", "check_against_measurements": {"summary": "This method failed its comparison with measurements on such contacts. Against published electron barriers of 28 contacts on ZnO and β-Ga₂O₃, it was 0.57 eV off (root mean square), and 0.28 eV too low on average. The difference between two contacts was 0.75 eV off, which is worse than the 0.25 eV of predicting none, as it makes barriers vary with the metal far more than measured ones do. Compounds and interface energies are unchecked. That comparison came before the search was made to favour stoichiometric faces, and a rerun of most of its cases was still worse than predicting none. The calculated gaps of ZnO and β-Ga₂O₃ are only 2.50 and 4.19 eV, against a measured 3.35 (as quoted in Allen's thesis, University of Canterbury, 2008) and 4.88 (as quoted by Mock et al., Physical Review B 96, 245205, 2017), so hole barriers are probably too low. So these values are this method's, and aren't known to be a real contact's.", "properties": {}}, "notes": ["with one cell, the barrier is that of the arrangement found, and another search could give a different one", "every interface is clean and at 0 K; the search lets the outer 3 to 4 Å of each crystal mix, which for a reactive metal can take up most or all of the contact, as that may be only 11 Å thick", "the search is short and can miss the lowest arrangement, and the barriers have no image lowering or band bending", "the k-mesh is shifted to leave out the zone's centre, so states at a band's very edge aren't sampled; a negative barrier means that the Fermi level lies in the band, and its size is rough", "VASP supplied the band edges' small steps from the k-mesh to the true extrema, and the spin–orbit shift", "in choosing the cells, any more or less O than a stoichiometric face has was priced at whichever end of the semiconductor's range of chemical potentials favours it least"], "electron_barrier_eV": 2.02, "hole_barrier_eV": 2.6, "hse06_band_gap_eV": 4.62, "interface_energy_J_per_m2": 1.61, "interface_energy_with_no_reservoir_J_per_m2": 1.74, "values_are": "means over the cells", "cells_without_a_result": 0, "barrier_standard_error_eV": 0.27, "barrier_standard_error_is": "from the 0.27 eV by which such a contact's cells usually scatter", "chemical_potentials_against_the_elements_eV": {"Ga": -2.59, "O": -1.72, "Rh": -0.28, "Sb": -0.55}, "cells": [{"contact_face": "(100)", "contact_strains_percent": [3.5, -6.2], "area_angstrom2": 64.5, "formula": "Ga54O81Rh36Sb20", "electron_barrier_eV": 2.02, "hole_barrier_eV": 2.6, "interface_energy_J_per_m2": 1.61, "k_mesh": [4, 4, 1], "largest_force_eV_per_angstrom": 0.046, "relaxation_settled": true, "thickest_mixed_layer_angstrom": 0.0, "contact_atoms": 56, "contact_atoms_over_3.6_angstrom_from_the_semiconductors": 44, "structure_from_the_learned_potential": {"lattice_angstrom": [[0.0, 8.633, 0.0], [-7.476, -4.317, 0.0], [1.243, 0.806, 35.573]], "species": ["Sb", "Sb", "Rh", "Rh", "Rh", "Rh", "Rh", "Rh", "Rh", "Rh", "Rh", "Sb", "Sb", "Sb", "Sb", "Rh", "Ga", "Ga", "Ga", "O", "O", "O", "O", "O", "O", "O", "O", "O", "Ga", "Ga", "Ga", "Ga", "Ga", "Ga", "O", "O", "O", "O", "O", "O", "O", "O", "O", "Ga", "Ga", "Ga", "Ga", "Ga", "Ga", "O", "O", "O", "O", "O", "O", "O", "O", "O", "Ga", "Ga", "Ga", "Ga", "Ga", "Ga", "O", "O", "O", "O", "O", "O", "O", "O", "O", "Ga", "Ga", "Ga", "Ga", "Ga", "Ga", "O", "O", "O", "O", "O", "O", "O", "O", "O", "Ga", "Ga", "Ga", "Ga", "Ga", "Ga", "O", "O", "O", "O", "O", "O", "O", "O", "O", "Ga", "Ga", "Ga", "Ga", "Ga", "Ga", "O", "O", "O", "O", "O", "O", "O", "O", "O", "Ga", "Ga", "Ga", "Ga", "Ga", "Ga", "O", "O", "O", "O", "O", "O", "O", "O", "O", "Ga", "Ga", "Ga", "Ga", "Ga", "Ga", "O", "O", "O", "O", "O", "O", "O", "O", "O", "Ga", "Ga", "Ga", "Rh", "Sb", "Sb", "Sb", "Sb", "Rh", "Rh", "Rh", "Rh", "Rh", "Rh", "Rh", "Rh", "Rh", "Sb", "Sb", "Sb", "Sb", "Rh", "Rh", "Rh", "Rh", "Rh", "Rh", "Rh", "Rh", "Sb", "Sb", "Sb", "Sb", "Rh", "Rh", "Rh", "Rh", "Rh", "Rh", "Rh", "Rh", "Sb", "Sb"], "cartesian_positions_angstrom": [[-0.503, 2.842, -14.772], [-0.549, 7.146, -14.64], [-5.474, 2.842, -14.602], [-5.563, -1.486, -14.128], [-2.83, 2.828, -13.597], [-2.801, -1.499, -13.474], [-7.062, 0.859, -13.266], [-7.068, -3.822, -13.261], [-4.396, 4.984, -12.395], [-4.384, 0.641, -12.385], [-0.363, 2.838, -12.038], [-1.895, 4.893, -11.88], [-5.74, 2.811, -11.929], [-1.9, 0.802, -11.834], [-5.37, -1.509, -11.388], [-0.847, 7.161, -11.378], [-0.165, 2.915, -9.581], [-2.472, -1.422, -9.402], [-4.964, 2.907, -9.221], [-0.658, 7.184, -9.087], [-5.764, -1.44, -9.161], [-3.195, 2.848, -8.993], [-3.324, 0.114, -8.985], [-3.426, 5.743, -8.962], [-5.792, 4.482, -8.949], [-5.901, 1.4, -8.947], [-0.844, 4.472, -8.937], [-0.949, 1.413, -8.919], [-4.983, -0.006, -8.088], [-7.462, -4.27, -8.068], [-2.489, 4.343, -8.051], [-4.968, -2.881, -7.7], [-2.492, 1.455, -7.715], [-7.455, 1.432, -7.719], [-1.528, 0.003, -6.747], [-6.717, 2.988, -6.75], [-1.696, 5.675, -6.742], [-4.024, 4.329, -6.726], [-4.242, -1.334, -6.765], [-4.198, 1.335, -6.736], [-6.502, -0.007, -6.753], [-6.679, -2.968, -6.738], [-1.745, 2.997, -6.704], [-0.002, 2.88, -5.901], [-2.493, -1.434, -5.896], [-4.984, 2.877, -5.88], [-4.992, 0.001, -5.308], [-7.481, -4.319, -5.301], [-2.488, 4.311, -5.291], [-3.254, -0.133, -4.493], [-0.753, 1.564, -4.482], [-3.477, 2.883, -4.468], [-5.747, 4.184, -4.483], [-3.246, 5.884, -4.489], [-5.962, -1.435, -4.479], [-0.754, 4.188, -4.479], [-5.74, 1.567, -4.485], [-0.979, 7.2, -4.475], [-2.492, 1.439, -3.657], [-4.984, -2.878, -3.657], [0.0, 5.755, -3.657], [0.0, 2.878, -3.064], [-2.492, -1.439, -3.064], [-4.984, 2.878, -3.064], [-6.72, 0.128, -2.24], [-1.736, 2.75, -2.24], [-6.498, -2.878, -2.24], [-1.736, 0.128, -2.24], [-4.228, -1.567, -2.24], [-1.513, 5.755, -2.24], [-4.228, 4.445, -2.24], [-6.72, 2.75, -2.24], [-4.005, 1.439, -2.24], [-4.984, 0.0, -1.417], [-7.476, -4.316, -1.417], [-2.492, 4.316, -1.417], [-2.492, 1.439, -0.823], [-4.984, 5.755, -0.823], [-7.476, 1.439, -0.823], [-0.757, 1.311, 0.0], [-5.741, -1.311, 0.0], [-0.979, 4.316, 0.0], [-3.249, 5.627, 0.0], [-0.757, 7.322, 0.0], [-3.471, 0.0, 0.0], [-5.741, 1.311, 0.0], [-3.249, 3.006, 0.0], [-5.963, 4.316, 0.0], [0.0, 2.878, 0.823], [-2.492, -1.439, 0.823], [-4.984, 2.878, 0.823], [-4.984, 0.0, 1.417], [-7.476, -4.316, 1.417], [-2.492, 4.316, 1.417], [-4.228, 1.567, 2.24], [-6.72, -0.128, 2.24], [-4.005, -1.439, 2.24], [-6.72, -2.75, 2.24], [-1.736, -0.128, 2.24], [-6.498, 2.878, 2.24], [-1.736, 5.884, 2.24], [-4.228, 4.188, 2.24], [-1.513, 2.878, 2.24], [-2.492, 1.439, 3.064], [-4.984, -2.878, 3.064], [0.0, 5.755, 3.064], [0.0, 2.878, 3.657], [-2.492, -1.439, 3.657], [-4.984, 2.878, 3.657], [-5.739, -1.568, 4.489], [-3.246, 0.129, 4.479], [-5.969, 1.433, 4.468], [-0.756, 7.066, 4.486], [-5.746, 4.45, 4.493], [-0.978, 1.435, 4.479], [-3.246, 2.752, 4.482], [-0.762, 4.449, 4.484], [-3.471, 5.749, 4.474], [-4.98, 0.005, 5.292], [-7.484, -4.317, 5.308], [-2.497, 4.319, 5.3], [-2.495, 1.437, 5.9], [-4.986, -2.882, 5.896], [0.001, 5.757, 5.88], [-4.238, 1.32, 6.704], [-1.694, 2.97, 6.736], [-1.518, 0.006, 6.75], [-6.691, 2.983, 6.737], [-6.733, -2.982, 6.764], [-6.517, -0.013, 6.726], [-4.188, -1.357, 6.741], [-1.732, 5.646, 6.75], [-4.021, 4.313, 6.746], [-2.47, -1.431, 7.717], [-4.983, 2.862, 7.714], [0.015, 2.88, 7.702], [-4.982, -0.026, 8.051], [-2.478, 4.271, 8.067], [-7.475, -4.31, 8.089], [-3.441, 2.906, 8.921], [-3.335, -0.156, 8.937], [-0.917, 7.236, 8.947], [-0.808, 4.154, 8.95], [-5.918, -1.425, 8.962], [-5.816, 4.203, 8.987], [-5.687, 1.471, 8.992], [-0.78, 1.447, 9.151], [-3.152, 5.767, 9.085], [-7.457, 1.411, 9.217], [-4.965, 5.74, 9.402], [-2.653, 1.402, 9.572], [-3.334, 5.794, 11.372], [-0.383, 1.536, 11.388], [-4.386, 3.52, 11.818], [-0.752, 5.843, 11.935], [-4.378, -0.57, 11.881], [-2.855, 1.488, 12.03], [-6.869, 3.699, 12.364], [-6.881, -0.64, 12.39], [-2.085, 3.837, 13.256], [-2.071, -0.843, 13.268], [-5.293, -2.8, 13.469], [-5.324, 1.524, 13.595], [-0.577, 1.5, 14.124], [-0.493, 5.807, 14.607], [-3.043, 5.805, 14.638], [-2.994, 1.524, 14.761], [-6.731, -0.731, 14.948], [-6.731, 3.723, 14.921], [-4.246, -0.644, 15.306], [-4.261, 3.658, 15.383], [-1.548, -0.592, 16.175], [-1.557, 3.584, 16.167], [-5.881, 1.511, 16.51], [-5.971, -2.824, 16.428], [-3.23, 1.513, 17.367], [-3.239, 5.79, 17.245], [-0.741, 1.485, 17.671], [-0.758, 5.837, 17.566], [-4.482, -0.678, 17.891], [-4.495, 3.669, 18.004], [-6.97, -0.635, 18.196], [-6.976, 3.637, 18.329], [-2.234, -0.679, 19.135], [-2.144, 3.654, 19.061], [-5.294, 1.423, 19.402], [-5.295, -2.753, 19.395], [-0.52, 1.486, 20.255], [-0.516, 5.792, 20.195], [-3.002, 1.416, 20.628], [-2.991, 5.871, 20.622]]}, "structure_relaxed_in_r2scan": {"lattice_angstrom": [[0.0, 8.633, 0.0], [-7.476, -4.317, 0.0], [1.263, 0.82, 35.739]], "species": ["Sb", "Sb", "Rh", "Rh", "Rh", "Rh", "Rh", "Rh", "Rh", "Rh", "Rh", "Sb", "Sb", "Sb", "Sb", "Rh", "Ga", "Ga", "Ga", "O", "O", "O", "O", "O", "O", "O", "O", "O", "Ga", "Ga", "Ga", "Ga", "Ga", "Ga", "O", "O", "O", "O", "O", "O", "O", "O", "O", "Ga", "Ga", "Ga", "Ga", "Ga", "Ga", "O", "O", "O", "O", "O", "O", "O", "O", "O", "Ga", "Ga", "Ga", "Ga", "Ga", "Ga", "O", "O", "O", "O", "O", "O", "O", "O", "O", "Ga", "Ga", "Ga", "Ga", "Ga", "Ga", "O", "O", "O", "O", "O", "O", "O", "O", "O", "Ga", "Ga", "Ga", "Ga", "Ga", "Ga", "O", "O", "O", "O", "O", "O", "O", "O", "O", "Ga", "Ga", "Ga", "Ga", "Ga", "Ga", "O", "O", "O", "O", "O", "O", "O", "O", "O", "Ga", "Ga", "Ga", "Ga", "Ga", "Ga", "O", "O", "O", "O", "O", "O", "O", "O", "O", "Ga", "Ga", "Ga", "Ga", "Ga", "Ga", "O", "O", "O", "O", "O", "O", "O", "O", "O", "Ga", "Ga", "Ga", "Rh", "Sb", "Sb", "Sb", "Sb", "Rh", "Rh", "Rh", "Rh", "Rh", "Rh", "Rh", "Rh", "Rh", "Sb", "Sb", "Sb", "Sb", "Rh", "Rh", "Rh", "Rh", "Rh", "Rh", "Rh", "Rh", "Sb", "Sb", "Sb", "Sb", "Rh", "Rh", "Rh", "Rh", "Rh", "Rh", "Rh", "Rh", "Sb", "Sb"], "cartesian_positions_angstrom": [[-0.469, 2.85, -14.821], [-0.519, 7.146, -14.773], [-5.455, 2.834, -14.486], [-5.54, -1.494, -14.178], [-2.794, 2.837, -13.646], [-2.743, -1.495, -13.459], [-7.137, 0.904, -13.212], [-7.141, -3.893, -13.198], [-4.474, 4.975, -12.529], [-4.486, 0.615, -12.497], [-0.418, 2.826, -12.097], [-1.977, 4.905, -11.914], [-5.762, 2.805, -11.872], [-1.988, 0.773, -11.899], [-5.435, -1.537, -11.441], [-0.889, 7.154, -11.338], [-0.179, 2.918, -9.608], [-2.481, -1.421, -9.353], [-4.956, 2.913, -9.21], [-0.672, 7.189, -9.054], [-5.761, -1.424, -9.202], [-3.191, 2.85, -8.962], [-3.327, 0.122, -8.969], [-3.428, 5.737, -8.939], [-5.791, 4.483, -8.93], [-5.903, 1.413, -8.925], [-0.834, 4.471, -8.926], [-0.941, 1.421, -8.91], [-4.99, -0.003, -8.088], [-7.462, -4.26, -8.057], [-2.476, 4.344, -8.036], [-4.962, -2.888, -7.686], [-2.488, 1.457, -7.708], [-7.453, 1.436, -7.715], [-1.53, 0.01, -6.734], [-6.718, 2.994, -6.737], [-1.695, 5.675, -6.733], [-4.022, 4.331, -6.708], [-4.242, -1.336, -6.761], [-4.199, 1.332, -6.723], [-6.501, -0.007, -6.748], [-6.673, -2.967, -6.727], [-1.746, 2.998, -6.688], [-0.001, 2.88, -5.901], [-2.492, -1.432, -5.892], [-4.985, 2.875, -5.876], [-4.99, 0.002, -5.31], [-7.481, -4.321, -5.296], [-2.489, 4.308, -5.285], [-3.255, -0.133, -4.488], [-0.752, 1.563, -4.478], [-3.476, 2.882, -4.462], [-5.748, 4.187, -4.477], [-3.246, 5.884, -4.485], [-5.96, -1.433, -4.478], [-0.754, 4.19, -4.477], [-5.741, 1.565, -4.482], [-0.981, 7.2, -4.469], [-2.492, 1.439, -3.657], [-4.984, -2.878, -3.657], [0.0, 5.755, -3.657], [0.0, 2.878, -3.064], [-2.492, -1.439, -3.064], [-4.984, 2.878, -3.064], [-6.72, 0.128, -2.24], [-1.736, 2.75, -2.24], [-6.498, -2.878, -2.24], [-1.736, 0.128, -2.24], [-4.228, -1.567, -2.24], [-1.513, 5.755, -2.24], [-4.228, 4.445, -2.24], [-6.72, 2.75, -2.24], [-4.005, 1.439, -2.24], [-4.984, 0.0, -1.417], [-7.476, -4.316, -1.417], [-2.492, 4.316, -1.417], [-2.492, 1.439, -0.823], [-4.984, 5.755, -0.823], [-7.476, 1.439, -0.823], [-0.757, 1.311, 0.0], [-5.741, -1.311, 0.0], [-0.979, 4.316, 0.0], [-3.249, 5.627, 0.0], [-0.757, 7.322, 0.0], [-3.471, 0.0, 0.0], [-5.741, 1.311, 0.0], [-3.249, 3.006, 0.0], [-5.963, 4.316, 0.0], [0.0, 2.878, 0.823], [-2.492, -1.439, 0.823], [-4.984, 2.878, 0.823], [-4.984, 0.0, 1.417], [-7.476, -4.316, 1.417], [-2.492, 4.316, 1.417], [-4.228, 1.567, 2.24], [-6.72, -0.128, 2.24], [-4.005, -1.439, 2.24], [-6.72, -2.75, 2.24], [-1.736, -0.128, 2.24], [-6.498, 2.878, 2.24], [-1.736, 5.884, 2.24], [-4.228, 4.188, 2.24], [-1.513, 2.878, 2.24], [-2.492, 1.439, 3.064], [-4.984, -2.878, 3.064], [0.0, 5.755, 3.064], [0.0, 2.878, 3.657], [-2.492, -1.439, 3.657], [-4.984, 2.878, 3.657], [-5.737, -1.567, 4.485], [-3.245, 0.126, 4.477], [-5.968, 1.434, 4.464], [-0.757, 7.069, 4.482], [-5.747, 4.45, 4.487], [-0.976, 1.433, 4.478], [-3.244, 2.753, 4.478], [-0.764, 4.447, 4.477], [-3.472, 5.75, 4.47], [-4.98, 0.007, 5.287], [-7.481, -4.319, 5.31], [-2.496, 4.321, 5.296], [-2.492, 1.436, 5.901], [-4.984, -2.884, 5.892], [-0.0, 5.757, 5.877], [-4.237, 1.321, 6.69], [-1.691, 2.966, 6.73], [-1.515, 0.006, 6.747], [-6.691, 2.983, 6.725], [-6.734, -2.98, 6.76], [-6.512, -0.013, 6.713], [-4.186, -1.357, 6.733], [-1.735, 5.643, 6.735], [-4.019, 4.309, 6.735], [-2.468, -1.433, 7.718], [-4.978, 2.862, 7.709], [0.022, 2.887, 7.69], [-4.966, -0.027, 8.038], [-2.474, 4.265, 8.058], [-7.479, -4.313, 8.087], [-3.43, 2.902, 8.913], [-3.323, -0.149, 8.928], [-0.913, 7.222, 8.928], [-0.806, 4.15, 8.933], [-5.918, -1.419, 8.945], [-5.816, 4.199, 8.969], [-5.68, 1.468, 8.964], [-0.772, 1.43, 9.196], [-3.16, 5.769, 9.054], [-7.444, 1.402, 9.211], [-4.968, 5.74, 9.359], [-2.665, 1.403, 9.608], [-3.375, 5.81, 11.344], [-0.443, 1.512, 11.441], [-4.469, 3.556, 11.868], [-0.771, 5.842, 11.874], [-4.464, -0.57, 11.941], [-2.902, 1.498, 12.095], [-6.952, 3.696, 12.519], [-6.974, -0.665, 12.5], [-2.15, 3.894, 13.202], [-2.138, -0.898, 13.205], [-5.229, -2.799, 13.462], [-5.277, 1.536, 13.643], [-0.543, 1.505, 14.176], [-0.463, 5.819, 14.487], [-3.002, 5.815, 14.766], [-2.951, 1.539, 14.815], [-6.74, -0.71, 15.058], [-6.744, 3.724, 15.077], [-4.247, -0.622, 15.332], [-4.264, 3.662, 15.401], [-1.536, -0.636, 16.242], [-1.526, 3.604, 16.243], [-5.97, 1.514, 16.544], [-6.031, -2.8, 16.51], [-3.255, 1.5, 17.379], [-3.26, 5.801, 17.33], [-0.786, 1.488, 17.794], [-0.784, 5.818, 17.717], [-4.524, -0.673, 17.935], [-4.521, 3.654, 18.026], [-6.991, -0.652, 18.351], [-6.999, 3.649, 18.403], [-2.294, -0.658, 19.219], [-2.228, 3.66, 19.191], [-5.26, 1.445, 19.493], [-5.271, -2.794, 19.49], [-0.511, 1.515, 20.393], [-0.516, 5.8, 20.348], [-3.001, 1.433, 20.68], [-3.0, 5.871, 20.654]]}}], "notes_on_the_results": {"notes": ["the search could add or remove atoms at the chemical potentials given, as if from a reservoir, and the interface energy includes what that gained; had the two crystals been their only source, with pure elements left over, the same cells would give 1.74 J/m², or less if those elements reacted in turn"]}, "run_times": ["structure search with the learned potential PET-MAD (191 atoms): 916 s on 16 vCPUs (AMD EPYC).", "r²SCAN relaxation in our DFT code (191 atoms): 481 s on 16 vCPUs (Intel Xeon).", "r²SCAN single point in our DFT code (191 atoms): 1,623 s on 16 vCPUs (Intel Xeon)."]}